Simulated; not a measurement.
{"formula": "Tm6Ni2Ga", "space_group": "Immm", "property": "surface energy and work function", "of": {"face": "(0 1 1)", "termination": "half a plane of Ga, with Tm at 0.45 Å beneath it as cut"}, "method": {"name": "r²SCAN on a slab", "program": "our DFT code", "known_error": "In our r²SCAN tests, work functions were 0.2 eV too low on average and up to 0.7 (37 faces of 16 crystals), and five elements' mean surface energies within 21% of measurement; compounds' are untested."}, "notes": ["The slab has no spin, so any moment that Ni would take up at the face is left out.", "The surface stress is rough: in our test on one face of a metal, it went from 0.8 to 1.9 N/m with the mesh and the thickness.", "The cut leaves half of one plane on each side, and a face that ends in a whole plane can have very different values.", "The cut breaks 22.8 Tm–Tm (3.34 to 3.53 Å), 9.8 Tm–Ga (3.16 to 3.59 Å), 9.8 Tm–Ni (2.82 to 3.16 Å) and 1.6 Ni–Ni (2.83 Å) bonds per nm², for the two new faces together.", "The slab is bare and stoichiometric. A learned potential (PET-OMat) chose its cut and starting positions, from which r²SCAN relaxed it. A reconstruction may have been missed, and no other thickness was tried.", "The remaining notes are on the crystal's structure and ground state.", "Tm is calculated as trivalent, with its 4f electrons held in the core, so their moment and levels are left out. Its PAW file is pslibrary's, regenerated with an added f projector that was set by agreement with VASP."], "values": {"surface_energy_J_per_m2": 1.29, "work_function_eV": 3.29, "tensile_surface_stress_averaged_over_directions_N_per_m": 0.8, "outer_atoms_move_out_from_slab_middle_A": {"Ga": -0.52}}, "structure": {"cell": {"a": 9.12, "b": 9.38, "c": 9.688}, "sites": [["Tm", "8l", 0, 0.3026, 0.2354], ["Tm", "8m", 0.1943, 0, 0.1726], ["Tm", "8n", 0.2837, 0.3202, 0], ["Ni", "4g", 0, 0.151, 0], ["Ni", "4i", 0, 0, 0.3778], ["Ga", "2b", 0, 0.5, 0.5], ["Ga", "2d", 0.5, 0, 0.5]], "relaxed_in": "r²SCAN", "starting_structure": "a calculated one from the Materials Project", "slab": {"atoms": 72, "thickness_A": 13.5, "surface_cell": {"a": 8.14, "b": 15.25, "gamma": 97.8}}}, "ground_state": {"method": "r²SCAN", "program": "our DFT code", "energy_above_hull_meV_per_atom": 0, "magnetic_order_without_4f_moments": "none"}, "notes_on_the_results": {"notes": ["Another cut of this face gives 1.3 J/m², as the mean of its two sides."]}, "run_times": {"this_property": ["The learned potential PET-OMat, first guess at the structure, which DFT may not use (18 atoms): 11 s on 4 vCPUs (AMD EPYC).", "The learned potential PET-OMat, screening and relaxations of candidate slabs, 3 runs (at most 112 atoms): from 82 s (1 face) to 5.3 min (13 faces) on 16 vCPUs (AMD EPYC), summing to 8.1 min.", "Our DFT code, r²SCAN relaxation in a fixed cell, 5 runs (cell with vacuum): from 70 s (54 atoms, 16 k-points, 6 steps) to 10 min (72 atoms, 15 k-points, 6 steps) on 16 vCPUs, summing to 18 min.", "Our DFT code, r²SCAN single point, 10 runs: from 71 s (54 atoms, 36 k-points, cell with vacuum) to 8.7 min (72 atoms, 28 k-points, cell with vacuum) on 16 vCPUs, summing to 40 min.", "Together these used 18 vCPU-hours.", "These runs were for 5 cuts of its faces together."]}}